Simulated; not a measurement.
{"formula": "HfNiSn", "space_group": "F-43m", "property": "orbital make-up of the electronic states", "method": {"name": "r²SCAN, with Löwdin's projections of the states", "program": "our DFT code", "known_error": "In our tests on 61 crystals, our DFT code and VASP agreed within 0.05 eV on a centre and 1 point on a share nine times in ten, but another choice of orbitals often changes a share by 10 to 60% of itself, and typically moves a centre by 0.1 eV, or by 0.3 for an early metal's d and 0.7 for a metal's p."}, "notes": ["Our DFT code projects the states on free atoms' orbitals, made orthogonal by Löwdin's method, and our own script averages over energy, so counts and shares are approximate.", "A shell's centre is the mean energy of the middle 80% of its filled states, over all its element's atoms, and its marks are the means around their 10% and 90% points. Its count includes its share of the bonds, so a formally empty shell has one too.", "Energies are from the valence-band top, and states are counted down to −12 eV, or −17 for Hf 5d, Sn 5s and Sn 5p. A shell may have gaps between its marks, so its centre is a mean and needn't be a level. Weight in a distant band can pull a mark far out, and the centre too.", "The shares of the highest filled and the lowest empty state are means over any states that are degenerate with them. Those within 0.3 eV can differ, since a flatter band nearby can outweigh that state.", "The rest of the states lies in shells that aren't named, such as most elements' outer s, or in no orbital, as between the atoms. Most metals' empty p shells aren't projected on, so their neighbours' counts and shares take in part of that weight.", "These states are calculated without spin–orbit coupling, which would split Hf 5d and Sn 5p.", "The remaining notes are on the crystal's structure and ground state.", "In an intermetallic compound, boride, carbide or silicide of a transition metal, the gap in r²SCAN can be too wide as well as too narrow."], "caution": "The crystal's structure or ground state is in some doubt; see the notes after the results.", "structure": {"cell": {"a": 6.077}, "sites": [["Hf", "4a", 0, 0, 0], ["Ni", "4c", 0.25, 0.25, 0.25], ["Sn", "4b", 0.5, 0.5, 0.5]], "relaxed_in": "r²SCAN", "starting_structure": "a calculated one from the Materials Project"}, "values": {"filled_shells": {"Hf 5d": {"electrons_per_atom": 3.1, "centre_eV": -2.17, "lower_mark_eV": -5.9, "upper_mark_eV": -0.5}, "Ni 3d": {"electrons_per_atom": 8.8, "centre_eV": -2.16, "lower_mark_eV": -3.2, "upper_mark_eV": -1.2}, "Sn 5s": {"electrons_per_atom": 1.3, "centre_eV": -7.86, "lower_mark_eV": -9.1, "upper_mark_eV": -4.4}, "Sn 5p": {"electrons_per_atom": 3.1, "centre_eV": -2.73, "lower_mark_eV": -5.0, "upper_mark_eV": -0.8}}, "shares_within_0.3_eV_of_the_valence_band_top_percent": {"Hf 5d": 76, "Sn 5p": 13, "Ni 3d": 5, "the rest": 6}, "shares_within_0.3_eV_of_the_conduction_band_bottom_percent": {"Hf 5d": 45, "Ni 3d": 37, "Sn 5p": 16, "the rest": 3}, "shares_of_the_highest_filled_state_percent": {"Hf 5d": 87, "Sn 5p": 5, "Ni 3d": 1, "the rest": 7}, "shares_of_the_lowest_empty_state_percent": {"Hf 5d": 42, "Ni 3d": 42, "Sn 5p": 14, "the rest": 2}}, "ground_state": {"method": "r²SCAN", "program": "our DFT code", "energy_above_hull_meV_per_atom": 0, "magnetic_order": "none"}, "notes_on_the_results": {"notes": ["The remaining notes are on the crystal's structure and ground state.", "Learned potentials relaxed some other structures of this formula and put them higher, and DFT didn't calculate them, so one may still be lower."]}, "run_times": {"this_property": ["Our DFT code, r²SCAN single point with density of states (3 atoms, 8×8×8 k-mesh, 16×16×16 k-mesh for the density of states): 7 s on 4 vCPUs (AMD EPYC)."]}}